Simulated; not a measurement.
{"formula": "Cs2KNp3O12", "space_group": "R-3m", "property": "effective masses", "method": {"name": "r²SCAN without spin–orbit coupling or phonons, as the bare bands' conductivity masses, averaged over each edge's carriers at 300 K", "program": "The DFT code and BoltzTraP2 26.3.1"}, "notes": ["A carrier's mass is the harmonic mean over directions.", "The distance to the next band is the least at one k-point, among the states within 0.1 eV of the edge.", "A density-of-states mass gives the effective density of states at 300 K, and can lie under the conductivity mass where a band isn't parabolic.", "Values are capped at 50 mₑ. A heavier mass is only rough, and the interpolation's noise can make it far too light.", "In reality an actinide's 5f bands are much changed by spin–orbit coupling and by correlation, which are left out, so the figures for any edge that is made of them are only a rough guide.", "Coordinates of k are in the reciprocal axes of the conventional cell.", "The remaining notes are on the crystal's structure and ground state.", "Where empty 5f levels set the gap, that in r²SCAN can be far narrower than a hybrid functional's, and we haven't tested it against measurement.", "With spin–orbit coupling a gap in r²SCAN is usually too narrow, so it needn't be nearer the real one than the gap without."], "caution": "Some of these results are doubtful; see the notes after them.", "values": {"electron_mass_mₑ": "over 50", "electron_masses_by_direction_mₑ": {"in the ab plane": 37, "along c": "over 50"}, "electron_density_of_states_mass_mₑ": 21, "effective_density_of_conduction_states_at_300_K_per_cm3": 2.4e+21, "conduction_bottom_at": "zone-boundary point k = (0, 0, 1.5)", "distance_to_the_next_conduction_band_eV": 0.01, "hole_mass_mₑ": 5.8, "hole_masses_by_direction_mₑ": {"in the ab plane": 4.5, "along c": 12}, "hole_density_of_states_mass_mₑ": 5.2, "effective_density_of_valence_states_at_300_K_per_cm3": 3e+20, "valence_top_at": "zone-boundary point k = (0, 0, 1.5)", "distance_to_the_next_valence_band_eV": 0.23}, "structure": {"cell": {"a": 8.043, "c": 18.172}, "sites": [["Cs", "6c", 0, 0, 0.393], ["K", "3a", 0, 0, 0], ["Np", "9d", 0.5, 0, 0.5], ["O", "18h", 0.1268, 0.8732, 0.1518], ["O", "18h", 0.147, 0.853, 0.7346]], "relaxed_in": "r²SCAN", "starting_structure": "a calculated one from the Alexandria database"}, "ground_state": {"method": "r²SCAN", "program": "dft", "energy_above_hull_meV_per_atom": 27, "magnetic_order": "none"}, "notes_on_the_results": {"notes": ["Electrons, whose edge lies at the zone-boundary point k = (0, 0, 1.5): 37.1 mₑ in the ab plane and 530 along c, with a harmonic mean of 54. Their density-of-states mass, with all bands and valleys, is 20.8 mₑ. At the edge's own wavevector, the next band lies 0.07 eV higher. Among the states within 0.1 eV of the edge, that vertical distance falls to about 0.01 eV.", "The gap of these bands, 1.20 eV, is well under HSE06's with spin–orbit coupling, 2.32, so their edges may be other states than the real ones, or have other shapes."], "on_the_method": {"known_error": "We have no test on bands as narrow as its electrons' and holes', whose masses depend strongly on the functional, and whose real carriers often hop as small polarons."}}, "run_times": {"this_property": ["r²SCAN single point with band energies (18 atoms, 3×3×3 k-mesh, bands at 26 k-points): 17 s on 4 vCPUs (Intel Xeon).", "r²SCAN single point with band energies, 3 runs (18 atoms, 3×3×3 k-mesh): from 25 s (bands at 125 k-points) to 54 s (bands at 320 k-points) on 16 vCPUs, summing to 1.7 min.", "BoltzTraP2, band interpolation and Boltzmann transport (18 atoms, 8 bands, 127 irreducible k-points): 5 s on 4 vCPUs (AMD EPYC).", "Together these used 29 vCPU-minutes."]}}